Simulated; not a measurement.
{"formula": "ScPd2Cu3", "space_group": "C2/c", "property": "plasma frequency and Fermi velocity", "method": {"name": "r²SCAN", "program": "The DFT code and BoltzTraP2 26.3.1", "known_error": "In our tests on 28 metals, its plasma frequencies missed the measured ones by 13% in the median and were mostly too high, most of all in the magnets Fe and FeSn, at 1.7 and 2.6 times the measured."}, "notes": ["BoltzTraP2 interpolated the bands from 927 irreducible k-points. The sums over the Fermi surface are at 300 K, without spin–orbit coupling. The plasma frequency is Drude's, unscreened. All electrons are taken to have one mean free path λ, which isn't calculated. Correlations that make electrons heavier are left out."], "values": {"plasma_frequency_eV": 4.1, "rms_fermi_velocity_1e5_m_per_s": 4.97, "resistivity_times_mean_free_path_1e-16_ohm_m2": 15.3, "lowest_plasma_frequency_eV": 3.43, "highest_plasma_frequency_eV": 4.57, "resistivity_times_mean_free_path_along_best_axis_1e-16_ohm_m2": 13.0, "resistivity_times_mean_free_path_along_worst_axis_1e-16_ohm_m2": 20.7}, "structure": {"cell": {"a": 5.329, "b": 8.1, "c": 7.909, "beta": 98.96}, "sites": [["Sc", "4e", 0, 0.1334, 0.25], ["Pd", "8f", 0.1543, 0.1407, 0.6121], ["Cu", "4e", 0, 0.5812, 0.25], ["Cu", "8f", 0.1572, 0.3832, 0.0494]], "relaxed_in": "r²SCAN", "starting_structure": "a calculated one from the Alexandria database"}, "ground_state": {"method": "r²SCAN", "program": "dft", "energy_above_hull_meV_per_atom": 101, "magnetic_order": "none"}, "notes_on_the_results": {"notes": ["The plasma frequency is 4.57 eV at 18° from c, 4.22 at 18° from the normal to the bc plane and 3.43 along b, with a root mean square of 4.10. On their own k-mesh, these sums have 0.37 states per eV and atom at the Fermi level.", "The resistivity times λ is 13.0 × 10⁻¹⁶ Ω m² at 19° from c, 14.1 at 19° from the normal to the bc plane and 20.7 along b, with a harmonic mean of 15.3."]}, "run_times": {"this_property": ["r²SCAN single point with band energies, 6 runs (12 atoms, 288 k-points): from 14 s (bands at 464 k-points) to 41 s (bands at 320 k-points) on 16 vCPUs, summing to 2.8 min.", "BoltzTraP2, band interpolation and Boltzmann transport, 3 runs (12 atoms): from 6 s (7 bands, 130 irreducible k-points) to 8 s (7 bands, 927 irreducible k-points) on 4 vCPUs (AMD EPYC), summing to 20 s.", "Together these used 46 vCPU-minutes."]}}